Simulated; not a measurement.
{"formula": "NaMo6Br13", "space_group": "P-1", "property": "electric field gradients and quadrupole couplings", "method": {"name": "r²SCAN+U+rVV10 (U = 2.7 eV on Mo)", "program": "dft", "known_error": "In our tests on 74 crystals, none a known magnet or with a U, 83 quadrupole couplings lay typically 10% from the measured ones, but small ones can be far off, and in four salts with nearly degenerate d orbitals Fe's Mössbauer splittings were mostly 1.6 to 3 times too large."}, "notes": ["The gradients are for atoms at rest. Vzz is the tensor's principal value of largest size. A coupling is the size of eQVzz/h, for the isotope's tabulated quadrupole moment Q (Stone, IAEA, INDC(NDS)-0833, 2021). A site's number counts its element's sites in the structure's order.", "The gradients are those of the magnetic state, whose order, uneven filling of the orbitals or slight distortion can give a site a gradient or an asymmetry that the structure's symmetry forbids. Where it makes a site's atoms differ, the largest is given. An NQR line leaves out the hyperfine field of that order, which would split it.", "The remaining notes are on the crystal's structure and ground state.", "A U works against bonds between atoms of Mo or W, and favours moments in their place. There are such bonds in this crystal, whose energy above the hull may therefore be much too high, unless the competing phases have them too.", "r²SCAN+U+rVV10 can choose the wrong magnetic order, or give one to a crystal that really has none.", "A U can give moments to a compound with one d electron that really has none, as it does the metal SrVO₃, and VO₂, whose ions really pair."], "caution": "Some of these results are doubtful; see the notes after them.", "values": {"sites": {"Na": {"Vzz_1e21_V_per_m2": -0.49, "asymmetry": 0.91, "isotope": "23Na", "quadrupole_coupling_size_MHz": 1.24, "highest_NQR_line_MHz": 0.698}, "Mo1": {"Vzz_1e21_V_per_m2": -10.2, "asymmetry": 0.13, "isotope": "95Mo", "quadrupole_coupling_size_MHz": 5.42, "highest_NQR_line_MHz": 1.62}, "Mo2": {"Vzz_1e21_V_per_m2": -9.24, "asymmetry": 0.55, "isotope": "95Mo", "quadrupole_coupling_size_MHz": 4.92, "highest_NQR_line_MHz": 1.4}, "Mo3": {"Vzz_1e21_V_per_m2": -9.8, "asymmetry": 0.1, "isotope": "95Mo", "quadrupole_coupling_size_MHz": 5.21, "highest_NQR_line_MHz": 1.56}, "Mo4": {"Vzz_1e21_V_per_m2": -10.2, "asymmetry": 0.26, "isotope": "95Mo", "quadrupole_coupling_size_MHz": 5.45, "highest_NQR_line_MHz": 1.61}, "Mo5": {"Vzz_1e21_V_per_m2": -3.95, "asymmetry": 0.47, "isotope": "95Mo", "quadrupole_coupling_size_MHz": 2.1, "highest_NQR_line_MHz": 0.606}, "Mo6": {"Vzz_1e21_V_per_m2": -4.63, "asymmetry": 0.06, "isotope": "95Mo", "quadrupole_coupling_size_MHz": 2.46, "highest_NQR_line_MHz": 0.739}, "Br1": {"Vzz_1e21_V_per_m2": 23.6, "asymmetry": 0.2, "Vzz_axis": "towards a neighbouring Mo", "isotope": "79Br", "quadrupole_coupling_size_MHz": 176, "highest_NQR_line_MHz": 88.7}, "Br2": {"Vzz_1e21_V_per_m2": 24.4, "asymmetry": 0.13, "Vzz_axis": "towards a neighbouring Mo", "isotope": "79Br", "quadrupole_coupling_size_MHz": 182, "highest_NQR_line_MHz": 91.4}, "Br3": {"Vzz_1e21_V_per_m2": 18.6, "asymmetry": 0.15, "Vzz_axis": "at 37° to its shortest bond (to Mo)", "isotope": "79Br", "quadrupole_coupling_size_MHz": 139, "highest_NQR_line_MHz": 69.7}, "Br4": {"Vzz_1e21_V_per_m2": 18.0, "asymmetry": 0.24, "Vzz_axis": "at 36° to its shortest bond (to Mo)", "isotope": "79Br", "quadrupole_coupling_size_MHz": 135, "highest_NQR_line_MHz": 68.0}, "Br5": {"Vzz_1e21_V_per_m2": 25.1, "asymmetry": 0.1, "Vzz_axis": "towards a neighbouring Mo", "isotope": "79Br", "quadrupole_coupling_size_MHz": 188, "highest_NQR_line_MHz": 94.0}, "Br6": {"Vzz_1e21_V_per_m2": 18.4, "asymmetry": 0.16, "Vzz_axis": "at 36° to its shortest bond (to Mo)", "isotope": "79Br", "quadrupole_coupling_size_MHz": 137, "highest_NQR_line_MHz": 68.8}, "Br7": {"Vzz_1e21_V_per_m2": 19.4, "asymmetry": 0.08, "Vzz_axis": "at 34° to its shortest bond (to Mo)", "isotope": "79Br", "quadrupole_coupling_size_MHz": 145, "highest_NQR_line_MHz": 72.6}, "Br8": {"Vzz_1e21_V_per_m2": 23.2, "asymmetry": 0.15, "Vzz_axis": "towards a neighbouring Mo", "isotope": "79Br", "quadrupole_coupling_size_MHz": 173, "highest_NQR_line_MHz": 87.0}, "Br9": {"Vzz_1e21_V_per_m2": 18.1, "asymmetry": 0.14, "Vzz_axis": "at 36° to its shortest bond (to Mo)", "isotope": "79Br", "quadrupole_coupling_size_MHz": 135, "highest_NQR_line_MHz": 67.6}, "Br10": {"Vzz_1e21_V_per_m2": 24.0, "asymmetry": 0.6, "Vzz_axis": "at 25° to its shortest bond (to Mo)", "isotope": "79Br", "quadrupole_coupling_size_MHz": 179, "highest_NQR_line_MHz": 94.7}, "Br11": {"Vzz_1e21_V_per_m2": 18.7, "asymmetry": 0.18, "Vzz_axis": "at 35° to its shortest bond (to Mo)", "isotope": "79Br", "quadrupole_coupling_size_MHz": 139, "highest_NQR_line_MHz": 70.1}, "Br12": {"Vzz_1e21_V_per_m2": 18.5, "asymmetry": 0.13, "Vzz_axis": "at 36° to its shortest bond (to Mo)", "isotope": "79Br", "quadrupole_coupling_size_MHz": 138, "highest_NQR_line_MHz": 69.4}, "Br13": {"Vzz_1e21_V_per_m2": 17.7, "asymmetry": 0.18, "Vzz_axis": "at 38° to its shortest bond (to Mo)", "isotope": "79Br", "quadrupole_coupling_size_MHz": 132, "highest_NQR_line_MHz": 66.3}}}, "structure": {"cell": {"a": 9.303, "b": 9.433, "c": 14.582, "alpha": 96.79, "beta": 100.97, "gamma": 115.52}, "sites": [["Na", "2i", 0.0087, 0.2619, 0.227], ["Mo", "2i", 0.3026, 0.4924, 0.9386], ["Mo", "2i", 0.3137, 0.8822, 0.5401], ["Mo", "2i", 0.3708, 0.0429, 0.4046], ["Mo", "2i", 0.3991, 0.2767, 0.9752], ["Mo", "2i", 0.4448, 0.508, 0.1157], ["Mo", "2i", 0.4573, 0.8141, 0.4155], ["Br", "2i", 0.0288, 0.489, 0.8586], ["Br", "2i", 0.0495, 0.7103, 0.5914], ["Br", "2i", 0.1435, 0.7405, 0.3645], ["Br", "2i", 0.1449, 0.2728, 0.0291], ["Br", "2i", 0.1851, 0.0795, 0.2617], ["Br", "2i", 0.2296, 0.1161, 0.5298], ["Br", "2i", 0.2549, 0.262, 0.7972], ["Br", "2i", 0.2608, 0.9649, 0.9348], ["Br", "2i", 0.3444, 0.7174, 0.076], ["Br", "2i", 0.3786, 0.5343, 0.2909], ["Br", "2i", 0.4025, 0.6523, 0.5509], ["Br", "2i", 0.4602, 0.7077, 0.8466], ["Br", "2i", 0.4785, 0.0217, 0.7174]], "relaxed_in": "r²SCAN+U+rVV10 (U = 2.7 eV on Mo)", "starting_structure": "a measured one from the Crystallography Open Database"}, "ground_state": {"method": "r²SCAN+U+rVV10", "program": "dft", "energy_above_hull_meV_per_atom": 278, "magnetic_order": "ferrimagnetic"}, "notes_on_the_results": {"notes": ["By Löwdin's projections, Br10's p orbital along the axis of Vzz holds 1.69 electrons, and the two across it 1.89 each on average; Br2's p orbital along the axis of Vzz holds 1.70 electrons, and the two across it 1.93 each on average; Br5's p orbital along the axis of Vzz holds 1.70 electrons, and the two across it 1.93 each on average. These counts move charge from anions to cations, so they compare only between sites with like neighbours, and to about 0.03 electron. In our tests such counts followed large changes of a gradient, but not always those of about 10%.", "Where the asymmetry is near 1, Vzz's sign and axis say little.", "The remaining notes are on the crystal's structure and ground state.", "The lowest calculated mixture of competing phases rests on the fitted energy of Mo, with which that metal's compounds are usually off by 0.1 eV for each of its atoms, and seldom by over 0.3. Alloys and other metal-rich compounds of Mo are left out in r²SCAN+U+rVV10, and one of them might lower the mixture.", "The gap in r²SCAN+U+rVV10 may be too narrow, but a U on Mo or W can also open a gap in a crystal that is really a metal."]}, "run_times": {"this_property": ["r²SCAN+U+rVV10 single point with electric field gradients (40 atoms, 48 k-points, spin-polarised): 7.6 min on 16 vCPUs (AMD EPYC).", "r²SCAN+U+rVV10 single point (40 atoms, 48 k-points, spin-polarised): 8.7 min on 16 vCPUs (AMD EPYC).", "Together these used 4.3 vCPU-hours."]}}